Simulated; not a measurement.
{"formula": "CaNiF5", "space_group": "C2/c", "property": "electronic permittivity and Born charges", "method": {"name": "HSE06 perturbation theory, with the ions held, on the structure from r²SCAN+U (U = 2.4 eV on Ni), in its magnetic order", "program": "dft", "known_error": "In our tests of HSE06 on 15 magnetic insulators, beside four in which it gave no value or didn't finish, the electronic permittivity was typically 6% from the measured one, and no crystal's mean error was much over 10%, except in two compounds of Eu, whose values were 20 and 51% too high."}, "notes": ["The indices and the reflectance, at normal incidence, hold well below the gap and above the vibrations, and the polarisability is by Clausius and Mossotti's relation. A single permittivity is a mean over directions, and the single index and the reflectance follow from the mean electronic permittivity. The principal indices are listed lowest first, and the birefringence is their spread.", "Tensors have x along a and y in the plane of a and b, and a Born tensor is that of the atom at its site's listed position, with a row for each direction of the field. An element's sites are numbered in the structure's order.", "The structure's stability wasn't tested in HSE06.", "The remaining notes are on the crystal's structure and ground state.", "In our tests on five chlorides and bromides, the gap in r²SCAN with a U was up to 1.5 eV too narrow. We have tested no fluoride, whose gap may be several eV too narrow.", "r²SCAN+U can choose the wrong magnetic order, or give one to a crystal that really has none."], "values": {"electronic_permittivity": 2.38, "refractive_index": 1.54, "principal_refractive_indices": [1.515, 1.549, 1.567], "birefringence": 0.052, "reflectance_below_the_gap": 0.046, "electronic_polarisability_Å3_per_formula_unit": 7.19, "electronic_permittivity_tensor": [[2.42, 0, 0.06], [0, 2.4, 0], [0.06, 0, 2.33]], "born_charges_e": [{"site": "Ca", "mean": 2.61, "tensor": [[2.73, 0, 0.17], [0, 2.68, 0], [0.2, 0, 2.42]]}, {"site": "Ni", "mean": 2.7, "tensor": [[2.72, -0.16, 0.01], [-0.06, 2.66, 0.08], [0, 0.21, 2.72]]}, {"site": "F1", "mean": -1.11, "tensor": [[-0.74, 0, 0.6], [0, -0.91, 0], [0.59, 0, -1.67]]}, {"site": "F2", "mean": -1.07, "tensor": [[-0.58, -0.11, 0.21], [-0.1, -1.74, 0.15], [0.21, 0.16, -0.89]]}, {"site": "F3", "mean": -1.03, "tensor": [[-1.77, -0.13, -0.6], [-0.09, -0.47, -0.02], [-0.61, -0.03, -0.84]]}]}, "structure": {"cell": {"a": 8.871, "b": 6.215, "c": 7.71, "beta": 115.99}, "sites": [["Ca", "4e", 0, 0.4503, 0.25], ["Ni", "4a", 0, 0, 0], ["F", "4e", 0, 0.077, 0.25], ["F", "8f", 0.0107, 0.2934, 0.9721], ["F", "8f", 0.2226, 0.0163, 0.6146]], "relaxed_in": "r²SCAN+U (U = 2.4 eV on Ni)", "starting_structure": "a calculated one from the Materials Project"}, "ground_state": {"method": "r²SCAN+U", "program": "dft", "energy_above_hull_meV_per_atom": 0, "magnetic_order": "antiferromagnetic"}, "run_times": {"this_property": ["HSE06 single point (14 atoms, 30 k-points, spin-polarised): 3.8 min on 16 vCPUs (AMD EPYC).", "HSE06 DFPT permittivity and Born charges with their ground state (14 atoms, 30 k-points, further k-points of its own for the field's response, spin-polarised): 6.3 min on 32 vCPUs (Intel Xeon).", "Together these used 4.4 vCPU-hours."]}}